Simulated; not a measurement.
{"formula": "Sr2Pd3Bi2", "space_group": "C2/m", "property": "orbital make-up of the electronic states", "method": {"name": "r²SCAN+rVV10, with Löwdin's projections of the states", "program": "our DFT code", "known_error": "In our tests on 61 crystals, our DFT code and VASP agreed within 0.05 eV on a centre and 1 point on a share nine times in ten, but another choice of orbitals often changes a share by 10 to 60% of itself, and typically moves a centre by 0.1 eV, or by 0.3 for an early metal's d and 0.7 for a metal's p."}, "notes": ["Our DFT code projects the states on free atoms' orbitals, made orthogonal by Löwdin's method, and our own script averages over energy, so counts and shares are approximate.", "A shell's centre is the mean energy of the middle 80% of its filled states, over all its element's atoms, and its marks are the means around their 10% and 90% points. Its count includes its share of the bonds, so a formally empty shell has one too.", "Energies are from the Fermi level, and states are counted down to −12 eV, or −17 for Bi 6s and Bi 6p. A shell may have gaps between its marks, so its centre is a mean and needn't be a level. Weight in a distant band can pull a mark far out, and the centre too.", "Densities of states are of both spins, and are converged to about 5%, except beside narrow peaks and in dips. Those at the Fermi level are averaged over about 0.1 eV, so beside a steep edge they take in its tail.", "The rest of the states lies in shells that aren't named, such as most elements' outer s, or in no orbital, as between the atoms. Most metals' empty p shells aren't projected on, so their neighbours' counts and shares take in part of that weight.", "The empty d shell of Sr is projected on for the shares, and not for the counts.", "The d shell of Sr is wide enough to take in part of the neighbours' states, so its weight at the Fermi level can be too high.", "These states are calculated without spin–orbit coupling, which would split Bi 6p."], "structure": {"cell": {"a": 11.549, "b": 4.516, "c": 7.183, "beta": 113.88}, "sites": [["Sr", "4i", 0.3663, 0, 0.2445], ["Pd", "2a", 0, 0, 0], ["Pd", "4i", 0.1023, 0, 0.4261], ["Bi", "4i", 0.3485, 0, 0.7557]], "relaxed_in": "r²SCAN+rVV10", "starting_structure": "a calculated one from the Alexandria database"}, "values": {"filled_shells": {"Pd 4d": {"electrons_per_atom": 9.5, "centre_eV": -2.65, "lower_mark_eV": -3.9, "upper_mark_eV": -1.4}, "Bi 6s": {"electrons_per_atom": 1.8, "centre_eV": -11.22, "lower_mark_eV": -11.7, "upper_mark_eV": -6.4}, "Bi 6p": {"electrons_per_atom": 3.8, "centre_eV": -2.85, "lower_mark_eV": -4.7, "upper_mark_eV": -0.6}}, "states_at_the_fermi_level_per_eV_per_atom": 0.44, "mean_states_per_eV_per_atom_in_ranges_from_the_fermi_level": {"−1.5 to 0 eV": 0.64, "−0.3 to 0 eV": 0.49, "0 to 0.3 eV": 0.37, "0 to 1.5 eV": 0.41}, "shares_at_the_fermi_level_percent": {"Bi 6p": 32, "Sr 4d": 27, "Pd 4d": 24, "Bi 6s": 2, "the rest": 15}, "states_at_the_fermi_level_per_eV_per_atom_of_its_element": {"Sr 4d": 0.41, "Pd 4d": 0.25, "Bi 6s": 0.027, "Bi 6p": 0.49}}, "ground_state": {"method": "r²SCAN+rVV10", "program": "our DFT code", "energy_above_hull_meV_per_atom": 95, "magnetic_order": "none"}, "notes_on_the_results": {"notes": ["Within 1.5 eV of the Fermi level the density of states, per eV and atom and averaged over about 0.1 eV, is highest (0.89) at the lower end of that range. Within 1.5 eV of the Fermi level it is lowest (0.32) at the upper end of that range."]}, "run_times": {"this_property": ["Our DFT code, r²SCAN+rVV10 single point with density of states, 2 runs (7 atoms, 486 k-points, 2,560-point k-mesh for the density of states): 40 to 41 s each on 16 vCPUs (AMD EPYC).", "Of these, the runs added for the analysis of the shells (methods run: r²SCAN+rVV10) used 11 vCPU-minutes.", "Of these, the runs added for the analysis of the Fermi level (methods run: r²SCAN+rVV10) used 11 vCPU-minutes.", "A calculation may also rest on runs that weren't added for it."]}}